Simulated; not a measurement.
{"reaction": "Ir(Me-amd)(cod) → Ir(Me-amd) + cod", "what": "Loss of cod from (1,5-cyclooctadiene)(N,N'-dimethylacetamidinato)iridium as a neutral molecule, in the gas", "ligands": {"Me-amd": "N,N'-dimethylacetamidinato", "cod": "1,5-cyclooctadiene"}, "about": "Each species is calculated as one uncharged molecule in vacuum, in its lowest form found, whatever its form in a real solid, liquid or vapour. Molecules are chosen to fill series, and some have never been made.", "series": ["Loss of cod from Ir(cod)Z as a neutral molecule, in the gas"], "method": {"program": "The DFT code, in Gaussian basis sets, with all electrons and scalar relativity (X2C).", "structures": "Shapes, conformers and spins were searched with the learned potential OrbMol-v2. The lowest few of each spin were then relaxed in PBE0-D3(BJ), which also gave the harmonic vibrations. That used x2c-TZVPPall on C and H, and the energies' basis on other atoms.", "energies": "Single points on those structures, each with a search for lower electronic states, in x2c-TZVPPall (quadruple zeta from K on) with added diffuse functions, and with no counterpoise correction. Open shells are unrestricted, and so is a singlet where that lowers it. Each species has the spin that is lowest in ωB97M-V, which is the main method. ωB97M(2) is a double hybrid. Its second-order term can fail badly for a partly filled d shell, above all in the first row.", "CCSD(T)": "On restricted Hartree–Fock orbitals, in x2c-TZVPPall, plus MP2's change on going to x2c-QZVPPall with added diffuse functions. Hf to Hg instead have cc-pwCVTZ-PP and cc-pwCVQZ-PP, with core potentials. The valence is correlated, with any shells just under it, and the rest is frozen. It isn't extrapolated to a complete basis.", "thermal_terms": "An ideal gas at 1 bar, of rigid rotors with PBE0-D3(BJ)'s unscaled harmonic vibrations. The entropy of modes under about 100 cm⁻¹ is damped by Grimme's formula. Only one conformer counts, so entropies and free energies of floppy molecules are rough. All the methods share these terms, and the spin–orbit shift.", "charges_and_bond_orders": "Intrinsic charges and spin populations come from the DFT code's own form of intrinsic atomic orbitals, and bond orders are Wiberg–Mayer indices in similar orbitals.", "spin_orbit_coupling": "Its shift is that of self-consistent two-component PBE0, in a triple-zeta basis with spin–orbit core potentials on heavy atoms. A light degenerate radical has its first-order lowering instead, and a free F, Cl or Br atom has its hydride's shift plus that lowering (an atom's from the DFT code's built-in PBE atom)."}, "check_against_measurements": "This reaction counts as unchecked, as the check had too few cases like it. On 25 measured binding enthalpies of neutral ligands (mostly CO on transition metals, and amines and ethers on group 13), ωB97M-V is off by a mean of 13 kJ/mol (12%), and misses the marks that were set beforehand.", "check_of_the_search": "Of 139 random reactions that were searched again, with 2.5 times the effort and other random starts, 0 of 263 species and 2 of 32 saddles came out over 4 kJ/mol lower. The largest fall in a barrier was 41 kJ/mol (13%). The reaction enthalpies moved by a mean of 0.1 kJ/mol (0.04%). That leaves out 1 whose repeat hadn't ended.", "products_less_reactants": {"enthalpy_at_298_K_kJ_per_mol": {"ωB97M-V": 466.3, "PBE0-D3(BJ)": 485.2, "r²SCAN-D4": 492.6, "ωB97M(2)": 507.1, "CCSD(T)": 487.0}, "agreement": "The 5 values agree on its sign. They span 41 kJ/mol, or 9% of ωB97M-V's.", "its_parts_kJ_per_mol": {"ωB97M-V electronic energy": 479.7, "spin–orbit shift": -9.9, "PBE0-D3(BJ) zero-point energy": -6.0, "heating to 298 K": 2.5}, "PBE0-D3(BJ)_entropy_at_298_K_J_per_mol_K": 215, "ωB97M-V_Gibbs_energy_at_1_bar_kJ_per_mol": {"298 K": 402, "500 K": 357, "700 K": 312}, "D3(BJ)_dispersion's_part_of_PBE0's_value_kJ_per_mol": 28.2}, "the_broken_bond_in_PBE0-D3(BJ)": {"ligand": "cod", "binds": "by 4 of its 4 possible donor atoms", "distances_Å": {"Ir–C": [2.086, 2.09, 2.1, 2.105]}, "sum_of_those_bonds'_orders": 2.31, "ligand's_intrinsic_charge_e": -0.35, "ligand's_Bader_charge_e": -0.26, "electronic_energy_to_part_the_unrelaxed_fragments_kJ_per_mol": 653, "their_relaxation_afterwards_kJ_per_mol": {"the rest": -25, "the ligand": -129}}, "ceilings_on_the_rate": {"method": "A rough ceiling, as no path was searched: the equilibrium constant, times the rate at which the two products would rejoin if every collision of hard spheres 5 Å across did so, and at most kT/h. A barrier to rejoining, a change of spin or the need to line up makes the real rate lower, perhaps by powers of ten. It's the forward rate alone, in the high-pressure limit, so a small molecule at a reactor's pressure can be far slower, and a surface far faster. The rates aren't checked against measurements, and an error of 10 kJ/mol changes one 8-fold at 300 °C. The methods share their entropies, whose error can be tenfold too, and isn't in the spread.", "200 °C": {"log10_of_the_rate_per_s": {"ωB97M-V": -30.4, "PBE0-D3(BJ)": -32.5, "r²SCAN-D4": -33.3, "ωB97M(2)": -34.9, "CCSD(T)": -32.7}, "spread_across_methods_in_powers_of_ten": 4.5, "in_ωB97M-V": {"set_by": "the products' parting", "ΔH_kJ_per_mol": 465, "log10_of_the_prefactor_of_exp(−ΔH/RT)_per_s": 20.9}}, "300 °C": {"log10_of_the_rate_per_s": {"ωB97M-V": -21.4, "PBE0-D3(BJ)": -23.2, "r²SCAN-D4": -23.8, "ωB97M(2)": -25.2, "CCSD(T)": -23.3}, "spread_across_methods_in_powers_of_ten": 3.7, "in_ωB97M-V": {"set_by": "the products' parting", "ΔH_kJ_per_mol": 463, "log10_of_the_prefactor_of_exp(−ΔH/RT)_per_s": 20.8}}, "400 °C": {"log10_of_the_rate_per_s": {"ωB97M-V": -15.1, "PBE0-D3(BJ)": -16.6, "r²SCAN-D4": -17.2, "ωB97M(2)": -18.3, "CCSD(T)": -16.7}, "spread_across_methods_in_powers_of_ten": 3.2, "in_ωB97M-V": {"set_by": "the products' parting", "ΔH_kJ_per_mol": 462, "log10_of_the_prefactor_of_exp(−ΔH/RT)_per_s": 20.7}}}, "species": [{"species": "Ir(Me-amd)(cod)", "name": "(1,5-cyclooctadiene)(N,N'-dimethylacetamidinato)iridium", "formula": "C12H21IrN2", "spin": "singlet", "spins_tried": ["singlet", "triplet"], "starts_relaxed": {"by the learned potential": 54, "by DFT, until clearly higher": 2}, "in_PBE0-D3(BJ)": {"bonds_to_the_centre": [{"ligand": "Me-amd", "count": 1, "binds": "by 2 of its 2 possible donor atoms", "distances_Å": {"Ir–N": [2.069, 2.073]}, "sum_of_those_bonds'_orders": 0.87, "ligand's_intrinsic_charge_e": -0.33}, {"ligand": "cod", "count": 1, "binds": "by 4 of its 4 possible donor atoms", "distances_Å": {"Ir–C": [2.086, 2.09, 2.1, 2.105]}, "sum_of_those_bonds'_orders": 2.31, "ligand's_intrinsic_charge_e": -0.35}], "angles_degrees": {"N–Ir–N": [63], "N–Ir–cod": [148, 149]}, "centre's_charge_e": {"intrinsic": 0.67, "Bader": 0.71}, "dipole_moment_D": 2.66, "highest_filled_level_eV": -5.32, "orbital_gap_eV": 4.7, "zero_point_energy_kJ_per_mol": 825.4, "entropy_at_298_K_J_per_mol_K": 543, "strongest_harmonic_infrared_bands_[cm⁻¹,km/mol]": [[1272, 108], [1586, 208], [2992, 220], [3017, 108], [3063, 109]], "atoms_Å": "Ir 0.000 0.000 0.000; C 0.706 1.944 -2.558; N 0.532 1.618 -1.174; C 0.102 2.484 -0.266; C -0.143 3.929 -0.538; N -0.098 1.869 0.891; C -0.707 2.477 2.037; H 1.233 1.128 -3.053; H -0.245 2.089 -3.086; H 1.306 2.850 -2.696; H -0.393 4.473 0.369; H 0.740 4.382 -0.993; H -0.965 4.038 -1.250; H -0.669 1.773 2.868; H -1.760 2.739 1.878; H -0.176 3.380 2.357; C -1.704 -2.215 -1.081; C -1.842 -2.394 0.434; C -1.216 -1.235 1.186; C 0.116 -1.255 1.667; C 1.083 -2.391 1.457; C 1.133 -2.840 -0.008; C 0.824 -1.690 -0.946; C -0.472 -1.425 -1.448; H -1.715 -3.186 -1.592; H -2.569 -1.662 -1.456; H -1.387 -3.333 0.755; H -2.899 -2.469 0.698; H -1.922 -0.611 1.731; H 0.332 -0.648 2.545; H 0.847 -3.237 2.115; H 2.073 -2.037 1.756; H 2.123 -3.238 -0.235; H 0.433 -3.659 -0.184; H 1.663 -1.362 -1.556; H -0.533 -0.940 -2.421"}}, {"species": "Ir(Me-amd)", "name": "(N,N'-dimethylacetamidinato)iridium", "formula": "C4H9IrN2", "spin": "singlet", "spins_tried": ["singlet", "triplet", "quintet"], "electronic_energies_of_other_low_spins_over_this_one_kJ_per_mol": {"triplet": {"ωB97M-V": 26.2, "PBE0-D3(BJ)": 29.2, "r²SCAN-D4": 22.1, "ωB97M(2)": 40.8}}, "starts_relaxed": {"by the learned potential": 58, "by DFT, until clearly higher": 3}, "in_PBE0-D3(BJ)": {"bonds_to_the_centre": [{"ligand": "Me-amd", "count": 1, "binds": "by 2 of its 2 possible donor atoms", "distances_Å": {"Ir–N": [1.958, 1.958]}, "sum_of_those_bonds'_orders": 1.57, "ligand's_intrinsic_charge_e": -0.01}], "angles_degrees": {"N–Ir–N": [65]}, "centre's_charge_e": {"intrinsic": 0.01, "Bader": 0.22}, "dipole_moment_D": 2.71, "highest_filled_level_eV": -4.45, "orbital_gap_eV": 3.04, "zero_point_energy_kJ_per_mol": 344.7, "entropy_at_298_K_J_per_mol_K": 409, "strongest_harmonic_infrared_bands_[cm⁻¹,km/mol]": [[1430, 73], [1463, 44], [1602, 268], [3011, 169], [3075, 49]], "atoms_Å": "Ir 0.000 0.000 0.000; C 1.021 2.572 1.435; N 1.213 1.377 0.682; C 2.294 0.617 0.607; C 3.655 0.931 1.111; N 1.896 -0.489 0.002; C 2.596 -1.722 -0.141; H 1.980 3.020 1.709; H 0.461 2.373 2.357; H 0.459 3.304 0.851; H 4.413 0.441 0.501; H 3.776 0.591 2.143; H 3.837 2.005 1.085; H 3.668 -1.584 0.020; H 2.235 -2.467 0.578; H 2.453 -2.128 -1.145"}}, {"species": "cod", "name": "1,5-cyclooctadiene", "formula": "C8H12", "smiles": "C1=C\\CC/C=C\\CC/1", "spin": "singlet"}], "run_times": ["search over shapes, conformers and spins, with the learned potential OrbMol-v2, 3 runs (16 to 36 atoms): 30 to 403 s each on 4 vCPUs (AMD EPYC).", "PBE0-D3(BJ) relaxations and vibrations, in the DFT code (36 atoms): 534 s on 16 vCPUs (AMD EPYC).", "single points in four functionals, with PBE0's charges and bond orders, in the DFT code (36 atoms): 303 s on 16 vCPUs (AMD EPYC).", "PBE0-D3(BJ) relaxations and vibrations, in the DFT code, 2 runs (16 to 20 atoms): 44 to 1,021 s each on 8 vCPUs (AMD EPYC).", "single points in four functionals, with PBE0's charges and bond orders, in the DFT code, 3 runs (16 to 20 atoms): 51 to 836 s each on 8 vCPUs (AMD EPYC).", "PBE0 single points without and with spin–orbit coupling, in the DFT code (36 atoms): 31 s on 16 vCPUs (AMD EPYC).", "CCSD(T) in a triple-zeta basis, and MP2 in a quadruple-zeta one, in the DFT code (36 atoms): 117 s on one H200.", "PBE0 single points without and with spin–orbit coupling, in the DFT code, 2 runs (16 to 20 atoms): 7 to 39 s each on 8 vCPUs (AMD EPYC).", "CCSD(T) in a triple-zeta basis, and MP2 in a quadruple-zeta one, in the DFT code, 2 runs (16 to 20 atoms): 336 to 396 s each on 16 vCPUs (AMD EPYC).", "PBE0-D3(BJ) single points of the two unrelaxed fragments, in the DFT code (16 atoms): 46 s on 16 vCPUs (AMD EPYC)."]}